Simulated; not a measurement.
{"material": "amorphous Ta₀.₈Zr₀.₂O₂.₄ on SiGe₃", "family": "amorphous insulators on silicon, germanium and other cubic channels", "design": {"channel": "SiGe3", "host": "Ta", "guest": "Zr", "share": 0.2, "nitrogen": 0}, "what": "one periodic stack of amorphous Ta₀.₈Zr₀.₂O₂.₄ and SiGe₃(001), with two interfaces", "formula": "Ta28Zr7Ge64O100Si24", "method": "A stack is periodic, with two abrupt interfaces on SiGe₃(001), and has no native oxide, interlayer, hydrogen or fixed charge. The insulator has just enough extra anions to take the electrons of the faces' cut bonds. The channel is an unstrained, ordered cell of eight atoms, and not a random alloy. The insulator was melted and quenched between the faces by the learned potential PET-MAD, with every mass set to 25 u, under restraints that keep the channel whole, its back bonds free of anions, the anions apart and the film unpolarised. Then r²SCAN relaxed it for up to about eight steps at one k-point, with the channel's inner planes held, and lined up the two sides by the potentials at their atoms. The insulator's edges are medians over 6 cells of the glass alone, which PET-MAD quenched and r²SCAN relaxed. They are from PBE0 with 1/ε∞ of exact exchange, in one snapshot of PET-MAD's zero-point and 300 K vibrations. The channel's edges are HSE06's at r²SCAN's lattice, with the valence edge raised as spin–orbit coupling raises r²SCAN's. The code is our DFT code, but for the channel's lattice and spin–orbit shift and the glass's ε∞, which are VASP's.", "check_against_measurements": {"summary": "This method failed its check, against internal photoemission from one group on 12 channels and photoemission from seven groups on silicon. Between channels, a change in the insulator's conduction edge over the channel's valence edge was 0.68 eV off (root mean square), where 0.5 was allowed and predicting no change gives 0.70. A change of insulator was 0.69 eV off for electrons, against 0.64, and 0.87 for holes, against 0.92. Without silica, both were about twice as far off as predicting no change. Against internal photoemission, the conduction edges of insulators other than silica lay 0.5 eV too low on silicon, on average, and 0.5 eV too high on germanium. Barriers for holes were 0.7 eV too high on average, and Al₂O₃'s and HfO₂'s on silicon 0.9 to 2.3 eV too high. Nine of the alloy channels weren't compared, SiGe among them. The channel's gap, which the barrier for electrons subtracts, is unchecked, as are the density, the permittivity and the bonds.", "properties": {}}, "caveats": ["The potential feels no long-range field, and it sets where the ions near the interface end up, and so the interface's dipole. Melting eight pairs again in r²SCAN moved their mean barriers by up to 0.7 eV, and the standard errors leave that out.", "A stack has a gap if r²SCAN gives it over 0.3 eV at its one k-point. The others are averaged in, and the mean is unsound if they are the majority.", "By our own rule, a cell is partly crystallised if its cations' strongest Bragg peak is over half a perfect crystal's. Glassy ones have 0.15 to 0.4 of it, and some lie between.", "The hybrid's gaps of these glasses can miss those of real films by about 2 eV either way. Silica's is 9.9 eV against a measured 8.9 (Afanas'ev and Stesmans, 2000)."], "this_stack": {"electron_barrier_ev": 1.469, "hole_barrier_ev": 3.276, "r2scan_gap_at_one_k_point_ev": 0.93}, "mean_of_all_stacks": {"electron_barrier_ev": 1.253, "hole_barrier_ev": 3.492, "percent_with_a_gap": 80.0}, "partly_crystallised": false, "strongest_bragg_peak_of_the_cations": 0.207, "mean_atom_of_the_channel_faces": {"bonds_to_insulator_anions": 2.0, "bonds_to_insulator_cations": 0.0, "bonds_along_the_face": 0.0, "share_with_under_four_bonds": 0.062}, "largest_force_left_ev_angstrom": 0.633, "quench_ps": 13.8, "structure_from_learned_potential": {"lattice_angstrom": [[11.229, 0.0, 0.0], [0.0, 11.229, 0.0], [0.0, 0.0, 32.114]], "sites_fractional": [["Ge", 0.9996, 0.987, 0.4302], ["Ge", 0.2766, 0.275, 0.4365], ["Ge", 0.0244, 0.5306, 0.4318], ["Ge", 0.2385, 0.7311, 0.4323], ["Ge", 0.5185, 0.0247, 0.4344], ["Ge", 0.7243, 0.243, 0.4309], ["Ge", 0.4778, 0.4954, 0.4364], ["Ge", 0.7756, 0.784, 0.4341], ["Ge", 0.3732, 0.1284, 0.3918], ["Ge", 0.3711, 0.6211, 0.3882], ["Ge", 0.8759, 0.1294, 0.3927], ["Ge", 0.8725, 0.6306, 0.3913], ["Si", 0.1314, 0.3797, 0.3933], ["Si", 0.135, 0.8754, 0.3894], ["Si", 0.6205, 0.389, 0.3918], ["Si", 0.6272, 0.8825, 0.3921], ["Si", 0.253, 0.002, 0.3492], ["Si", 0.2478, 0.4966, 0.3479], ["Si", 0.7515, 0.0026, 0.3496], ["Si", 0.75, 0.5023, 0.35], ["Ge", 0.0041, 0.255, 0.351], ["Ge", 0.0037, 0.7532, 0.3486], ["Ge", 0.5019, 0.2553, 0.3495], ["Ge", 0.5033, 0.7531, 0.3505], ["Ge", 0.1264, 0.1236, 0.306], ["Ge", 0.3736, 0.3764, 0.306], ["Ge", 0.1264, 0.6236, 0.306], ["Ge", 0.3736, 0.8764, 0.306], ["Ge", 0.6264, 0.1236, 0.306], ["Ge", 0.8736, 0.3764, 0.306], ["Ge", 0.6264, 0.6236, 0.306], ["Ge", 0.8736, 0.8764, 0.306], ["Ge", 0.0014, 0.9986, 0.2613], ["Ge", 0.2486, 0.2514, 0.2613], ["Ge", 0.0014, 0.4986, 0.2613], ["Ge", 0.2486, 0.7514, 0.2613], ["Ge", 0.5014, 0.9986, 0.2613], ["Ge", 0.7486, 0.2514, 0.2613], ["Ge", 0.5014, 0.4986, 0.2613], ["Ge", 0.7486, 0.7514, 0.2613], ["Ge", 0.3736, 0.1236, 0.2176], ["Ge", 0.3736, 0.6236, 0.2176], ["Ge", 0.8736, 0.1236, 0.2176], ["Ge", 0.8736, 0.6236, 0.2176], ["Si", 0.1264, 0.3764, 0.2176], ["Si", 0.1264, 0.8764, 0.2176], ["Si", 0.6264, 0.3764, 0.2176], ["Si", 0.6264, 0.8764, 0.2176], ["Si", 0.2486, 0.9986, 0.1748], ["Si", 0.2486, 0.4986, 0.1748], ["Si", 0.7486, 0.9986, 0.1748], ["Si", 0.7486, 0.4986, 0.1748], ["Ge", 0.0014, 0.2514, 0.1748], ["Ge", 0.0014, 0.7514, 0.1748], ["Ge", 0.5014, 0.2514, 0.1748], ["Ge", 0.5014, 0.7514, 0.1748], ["Ge", 0.1264, 0.1236, 0.1311], ["Ge", 0.3736, 0.3764, 0.1311], ["Ge", 0.1264, 0.6236, 0.1311], ["Ge", 0.3736, 0.8764, 0.1311], ["Ge", 0.6264, 0.1236, 0.1311], ["Ge", 0.8736, 0.3764, 0.1311], ["Ge", 0.6264, 0.6236, 0.1311], ["Ge", 0.8736, 0.8764, 0.1311], ["Ge", 0.9995, 0.0013, 0.0848], ["Ge", 0.2461, 0.2523, 0.0868], ["Ge", 0.9988, 0.5022, 0.0837], ["Ge", 0.2451, 0.7499, 0.0861], ["Ge", 0.5005, 0.0045, 0.0879], ["Ge", 0.7487, 0.2481, 0.0847], ["Ge", 0.5088, 0.4975, 0.0858], ["Ge", 0.7545, 0.744, 0.0877], ["Ge", 0.3702, 0.1254, 0.0448], ["Ge", 0.3759, 0.6198, 0.0452], ["Ge", 0.8688, 0.1199, 0.0386], ["Ge", 0.8482, 0.6033, 0.0393], ["Si", 0.1278, 0.3732, 0.0412], ["Si", 0.1186, 0.8715, 0.0418], ["Si", 0.6311, 0.3749, 0.0396], ["Si", 0.6308, 0.8778, 0.0501], ["Si", 0.2707, 0.976, 0.0064], ["Si", 0.2732, 0.4802, 0.0031], ["Si", 0.7539, 0.9697, 0.0012], ["Si", 0.7664, 0.4112, 0.9835], ["Ge", 0.9935, 0.2566, 0.9947], ["Ge", 0.9563, 0.7641, 0.0018], ["Ge", 0.4719, 0.2722, 0.9996], ["Ge", 0.4862, 0.7772, 0.0089], ["Ta", 0.3528, 0.7918, 0.7832], ["Zr", 0.5466, 0.2046, 0.5873], ["O", 0.3756, 0.8829, 0.9929], ["O", 0.8706, 0.3766, 0.5605], ["O", 0.0866, 0.3098, 0.6331], ["O", 0.8534, 0.877, 0.9838], ["Ta", 0.1754, 0.155, 0.7223], ["Ta", 0.2712, 0.3449, 0.6349], ["O", 0.9698, 0.1855, 0.8496], ["Ta", 0.1523, 0.6736, 0.9283], ["Ta", 0.6729, 0.5364, 0.8975], ["O", 0.9436, 0.5716, 0.7836], ["Zr", 0.8456, 0.7309, 0.7583], ["Ta", 0.9031, 0.3441, 0.504], ["O", 0.9745, 0.947, 0.6259], ["O", 0.1495, 0.5916, 0.8792], ["O", 0.7566, 0.0041, 0.6771], ["O", 0.8921, 0.8829, 0.4463], ["O", 0.4728, 0.3808, 0.7481], ["O", 0.5511, 0.7538, 0.9588], ["O", 0.3758, 0.2755, 0.5992], ["O", 0.7366, 0.7528, 0.4855], ["Zr", 0.8382, 0.813, 0.863], ["Ta", 0.7137, 0.1787, 0.6898], ["Ta", 0.8723, 0.6359, 0.6431], ["O", 0.0341, 0.0774, 0.7793], ["O", 0.9387, 0.8453, 0.5347], ["O", 0.3527, 0.7624, 0.7245], ["Ta", 0.5692, 0.7926, 0.9029], ["O", 0.6261, 0.1325, 0.4477], ["O", 0.6529, 0.1854, 0.6354], ["O", 0.4618, 0.8156, 0.5423], ["O", 0.3528, 0.4222, 0.8728], ["O", 0.6706, 0.8922, 0.8614], ["O", 0.7395, 0.7171, 0.9047], ["O", 0.0855, 0.0186, 0.4743], ["O", 0.0029, 0.713, 0.95], ["O", 0.5948, 0.1712, 0.8776], ["Ta", 0.1039, 0.1467, 0.5137], ["O", 0.3652, 0.3843, 0.9836], ["Ta", 0.6716, 0.1581, 0.9286], ["O", 0.6827, 0.8878, 0.5548], ["O", 0.2264, 0.9104, 0.7758], ["O", 0.5062, 0.2203, 0.9487], ["O", 0.9232, 0.8948, 0.7276], ["Ta", 0.092, 0.5663, 0.7514], ["Ta", 0.0593, 0.9089, 0.7665], ["O", 0.4204, 0.6198, 0.7901], ["O", 0.7917, 0.6823, 0.8218], ["O", 0.8089, 0.4888, 0.8683], ["O", 0.1993, 0.4705, 0.6017], ["Ta", 0.9201, 0.9988, 0.6782], ["O", 0.312, 0.1586, 0.7579], ["O", 0.1415, 0.8169, 0.5783], ["O", 0.228, 0.0392, 0.9641], ["Ta", 0.6402, 0.9584, 0.8049], ["O", 0.3465, 0.1595, 0.8914], ["O", 0.8325, 0.7461, 0.6017], ["O", 0.0752, 0.3101, 0.5407], ["O", 0.4547, 0.2678, 0.8215], ["O", 0.6228, 0.1222, 0.5391], ["O", 0.7114, 0.5595, 0.6307], ["O", 0.9107, 0.3958, 0.9865], ["O", 0.1716, 0.04, 0.5541], ["O", 0.454, 0.0404, 0.5824], ["O", 0.9555, 0.8455, 0.807], ["O", 0.0064, 0.4924, 0.7097], ["O", 0.1767, 0.4907, 0.796], ["O", 0.9556, 0.4828, 0.4788], ["Ta", 0.7967, 0.4954, 0.8075], ["O", 0.2554, 0.2123, 0.6767], ["O", 0.8407, 0.6975, 0.6946], ["O", 0.2684, 0.7345, 0.8291], ["Ta", 0.8886, 0.1662, 0.7942], ["O", 0.7324, 0.2877, 0.9588], ["O", 0.2214, 0.5658, 0.966], ["O", 0.5631, 0.0904, 0.7845], ["O", 0.3601, 0.454, 0.6634], ["Ta", 0.1648, 0.6615, 0.5957], ["O", 0.2671, 0.6306, 0.5465], ["Ta", 0.9899, 0.0929, 0.8968], ["O", 0.8509, 0.3356, 0.7951], ["Ta", 0.466, 0.2219, 0.7652], ["Ta", 0.3563, 0.6241, 0.6865], ["O", 0.7505, 0.5993, 0.5436], ["Ta", 0.7908, 0.7698, 0.5424], ["Zr", 0.5527, 0.5347, 0.7592], ["O", 0.7115, 0.8591, 0.7675], ["O", 0.4859, 0.8731, 0.8026], ["O", 0.3862, 0.3767, 0.4536], ["O", 0.2957, 0.6815, 0.6356], ["O", 0.1, 0.011, 0.706], ["O", 0.501, 0.5757, 0.4827], ["O", 0.2364, 0.2126, 0.4843], ["O", 0.4717, 0.9859, 0.4843], ["O", 0.4497, 0.9032, 0.8948], ["O", 0.5152, 0.6018, 0.702], ["Ta", 0.4077, 0.6744, 0.5216], ["O", 0.9216, 0.4652, 0.6332], ["O", 0.7558, 0.3187, 0.4786], ["Zr", 0.9538, 0.3429, 0.6809], ["O", 0.7848, 0.0539, 0.8176], ["O", 0.8176, 0.1153, 0.9078], ["O", 0.0409, 0.6688, 0.6388], ["O", 0.0734, 0.7339, 0.7476], ["O", 0.5662, 0.1896, 0.7158], ["O", 0.3299, 0.7563, 0.4752], ["Zr", 0.2892, 0.9942, 0.9085], ["Ta", 0.0282, 0.4157, 0.5861], ["O", 0.5329, 0.6445, 0.8801], ["O", 0.237, 0.56, 0.7198], ["O", 0.1253, 0.6356, 0.4522], ["O", 0.5779, 0.4048, 0.898], ["O", 0.0343, 0.5712, 0.5656], ["O", 0.5025, 0.5974, 0.5688], ["O", 0.1416, 0.03, 0.8799], ["O", 0.7316, 0.5781, 0.755], ["O", 0.6651, 0.0168, 0.9637], ["O", 0.2355, 0.8094, 0.921], ["O", 0.9588, 0.0866, 0.5464], ["O", 0.8184, 0.1434, 0.7416], ["O", 0.7777, 0.3334, 0.6921], ["O", 0.9809, 0.2235, 0.475], ["Ta", 0.5378, 0.9755, 0.5394], ["O", 0.6098, 0.3652, 0.5694], ["Zr", 0.2874, 0.5534, 0.8371], ["O", 0.9227, 0.1611, 0.6687], ["Ta", 0.0305, 0.9497, 0.5698], ["Ta", 0.4505, 0.2832, 0.8803], ["O", 0.7235, 0.52, 0.9532], ["O", 0.0665, 0.2726, 0.7288], ["Ta", 0.6443, 0.5226, 0.5794], ["O", 0.024, 0.1908, 0.9447], ["O", 0.9384, 0.9279, 0.8927], ["O", 0.6326, 0.4679, 0.8134]]}, "structure_after_r2scan": {"lattice_angstrom": [[11.229, 0.0, 0.0], [0.0, 11.229, 0.0], [0.0, 0.0, 32.114]], "sites_fractional": [["Ge", 0.9949, 0.9837, 0.4302], ["Ge", 0.2721, 0.2736, 0.4371], ["Ge", 0.0234, 0.5274, 0.4323], ["Ge", 0.2358, 0.7279, 0.4346], ["Ge", 0.5221, 0.0245, 0.436], ["Ge", 0.7222, 0.2442, 0.4328], ["Ge", 0.4752, 0.4893, 0.4367], ["Ge", 0.7731, 0.7829, 0.4347], ["Ge", 0.3717, 0.1248, 0.3942], ["Ge", 0.3701, 0.621, 0.3898], ["Ge", 0.875, 0.1315, 0.3945], ["Ge", 0.8698, 0.6276, 0.393], ["Si", 0.1311, 0.3799, 0.3934], ["Si", 0.1345, 0.8744, 0.3911], ["Si", 0.6198, 0.3867, 0.3925], ["Si", 0.6276, 0.8832, 0.393], ["Si", 0.2519, 0.0003, 0.3495], ["Si", 0.2485, 0.4974, 0.3479], ["Si", 0.7519, 0.0035, 0.3499], ["Si", 0.7485, 0.5011, 0.3498], ["Ge", 0.0033, 0.2545, 0.3508], ["Ge", 0.003, 0.7511, 0.3494], ["Ge", 0.4996, 0.253, 0.3502], ["Ge", 0.5031, 0.7532, 0.3506], ["Ge", 0.1264, 0.1236, 0.306], ["Ge", 0.3736, 0.3764, 0.306], ["Ge", 0.1264, 0.6236, 0.306], ["Ge", 0.3736, 0.8764, 0.306], ["Ge", 0.6264, 0.1236, 0.306], ["Ge", 0.8736, 0.3764, 0.306], ["Ge", 0.6264, 0.6236, 0.306], ["Ge", 0.8736, 0.8764, 0.306], ["Ge", 0.0014, 0.9986, 0.2613], ["Ge", 0.2486, 0.2514, 0.2613], ["Ge", 0.0014, 0.4986, 0.2613], ["Ge", 0.2486, 0.7514, 0.2613], ["Ge", 0.5014, 0.9986, 0.2613], ["Ge", 0.7486, 0.2514, 0.2613], ["Ge", 0.5014, 0.4986, 0.2613], ["Ge", 0.7486, 0.7514, 0.2613], ["Ge", 0.3736, 0.1236, 0.2176], ["Ge", 0.3736, 0.6236, 0.2176], ["Ge", 0.8736, 0.1236, 0.2176], ["Ge", 0.8736, 0.6236, 0.2176], ["Si", 0.1264, 0.3764, 0.2176], ["Si", 0.1264, 0.8764, 0.2176], ["Si", 0.6264, 0.3764, 0.2176], ["Si", 0.6264, 0.8764, 0.2176], ["Si", 0.2486, 0.9986, 0.1748], ["Si", 0.2486, 0.4986, 0.1748], ["Si", 0.7486, 0.9986, 0.1748], ["Si", 0.7486, 0.4986, 0.1748], ["Ge", 0.0014, 0.2514, 0.1748], ["Ge", 0.0014, 0.7514, 0.1748], ["Ge", 0.5014, 0.2514, 0.1748], ["Ge", 0.5014, 0.7514, 0.1748], ["Ge", 0.1264, 0.1236, 0.1311], ["Ge", 0.3736, 0.3764, 0.1311], ["Ge", 0.1264, 0.6236, 0.1311], ["Ge", 0.3736, 0.8764, 0.1311], ["Ge", 0.6264, 0.1236, 0.1311], ["Ge", 0.8736, 0.3764, 0.1311], ["Ge", 0.6264, 0.6236, 0.1311], ["Ge", 0.8736, 0.8764, 0.1311], ["Ge", 0.997, 0.0039, 0.0856], ["Ge", 0.2458, 0.2504, 0.0871], ["Ge", 0.9963, 0.5005, 0.0842], ["Ge", 0.2477, 0.7488, 0.0868], ["Ge", 0.4997, 0.0048, 0.0877], ["Ge", 0.7435, 0.2506, 0.0852], ["Ge", 0.5032, 0.5009, 0.0859], ["Ge", 0.7542, 0.7481, 0.0862], ["Ge", 0.3686, 0.1243, 0.0436], ["Ge", 0.3704, 0.6189, 0.0425], ["Ge", 0.8636, 0.1211, 0.0396], ["Ge", 0.8398, 0.5901, 0.0371], ["Si", 0.1201, 0.3672, 0.0427], ["Si", 0.124, 0.8745, 0.044], ["Si", 0.6206, 0.3758, 0.0407], ["Si", 0.627, 0.8783, 0.0478], ["Si", 0.2734, 0.9724, 0.0058], ["Si", 0.2566, 0.4772, 0.0039], ["Si", 0.757, 0.9707, 0.0011], ["Si", 0.7484, 0.3964, 0.983], ["Ge", 0.9824, 0.2543, 0.9951], ["Ge", 0.9507, 0.7663, 0.017], ["Ge", 0.4622, 0.2745, 0.9979], ["Ge", 0.4872, 0.7723, 0.0063], ["Ta", 0.3786, 0.7676, 0.7837], ["Zr", 0.5466, 0.1916, 0.5937], ["O", 0.3775, 0.8798, 0.9913], ["O", 0.8633, 0.3799, 0.5649], ["O", 0.0815, 0.2893, 0.6337], ["O", 0.8594, 0.8715, 0.9895], ["Ta", 0.1606, 0.1346, 0.7371], ["Ta", 0.2606, 0.3389, 0.6473], ["O", 0.9838, 0.1717, 0.847], ["Ta", 0.1324, 0.6497, 0.9242], ["Ta", 0.6588, 0.4949, 0.8895], ["O", 0.9794, 0.4998, 0.7946], ["Zr", 0.8477, 0.7153, 0.7583], ["Ta", 0.8982, 0.3424, 0.5074], ["O", 0.9883, 0.9324, 0.6296], ["O", 0.185, 0.5614, 0.8808], ["O", 0.7743, 0.9804, 0.6801], ["O", 0.8885, 0.8816, 0.4483], ["O", 0.5111, 0.3502, 0.754], ["O", 0.555, 0.7468, 0.9564], ["O", 0.3804, 0.2624, 0.6197], ["O", 0.7312, 0.7563, 0.4866], ["Zr", 0.8617, 0.7739, 0.876], ["Ta", 0.7279, 0.1529, 0.6925], ["Ta", 0.8787, 0.6252, 0.6434], ["O", 0.0603, 0.0474, 0.7832], ["O", 0.9412, 0.8361, 0.5367], ["O", 0.4088, 0.7677, 0.7241], ["Ta", 0.556, 0.7612, 0.8988], ["O", 0.6247, 0.1351, 0.4514], ["O", 0.6639, 0.166, 0.6381], ["O", 0.4637, 0.8055, 0.5445], ["O", 0.3726, 0.3938, 0.8806], ["O", 0.6741, 0.8629, 0.8658], ["O", 0.7172, 0.6699, 0.8971], ["O", 0.0784, 0.0143, 0.4755], ["O", 0.9726, 0.6949, 0.9179], ["O", 0.5703, 0.1106, 0.8806], ["Ta", 0.0979, 0.1381, 0.5154], ["O", 0.3519, 0.386, 0.9831], ["Ta", 0.6664, 0.1573, 0.9256], ["O", 0.6824, 0.8762, 0.5592], ["O", 0.2353, 0.8692, 0.7769], ["O", 0.4884, 0.2119, 0.9474], ["O", 0.9456, 0.8796, 0.7354], ["Ta", 0.1158, 0.5376, 0.7617], ["Ta", 0.0687, 0.8739, 0.7804], ["O", 0.4474, 0.5997, 0.7892], ["O", 0.8407, 0.6638, 0.8225], ["O", 0.8209, 0.4648, 0.8735], ["O", 0.1955, 0.4588, 0.6102], ["Ta", 0.9385, 0.979, 0.6829], ["O", 0.3204, 0.1307, 0.7588], ["O", 0.1482, 0.803, 0.5817], ["O", 0.2264, 0.0292, 0.963], ["Ta", 0.6638, 0.9445, 0.8127], ["O", 0.3259, 0.1274, 0.8875], ["O", 0.8362, 0.7349, 0.6026], ["O", 0.0662, 0.3025, 0.5439], ["O", 0.4523, 0.2433, 0.8226], ["O", 0.6288, 0.1093, 0.5457], ["O", 0.7222, 0.5411, 0.6285], ["O", 0.8946, 0.3876, 0.9838], ["O", 0.1724, 0.0266, 0.5529], ["O", 0.4475, 0.0352, 0.5831], ["O", 0.9909, 0.8393, 0.8283], ["O", 0.0649, 0.4534, 0.7156], ["O", 0.2257, 0.4653, 0.7979], ["O", 0.9627, 0.4714, 0.48], ["Ta", 0.8223, 0.4793, 0.8147], ["O", 0.2085, 0.2406, 0.6951], ["O", 0.8404, 0.6828, 0.6953], ["O", 0.294, 0.7076, 0.8308], ["Ta", 0.906, 0.1614, 0.7927], ["O", 0.7124, 0.2597, 0.9715], ["O", 0.1765, 0.5569, 0.9715], ["O", 0.5714, 0.0676, 0.7906], ["O", 0.3333, 0.4535, 0.6792], ["Ta", 0.1728, 0.6502, 0.6004], ["O", 0.279, 0.6123, 0.5532], ["Ta", 0.9738, 0.0859, 0.8975], ["O", 0.8293, 0.3106, 0.7997], ["Ta", 0.4772, 0.1897, 0.7677], ["Ta", 0.3685, 0.6259, 0.6924], ["O", 0.7629, 0.5902, 0.5413], ["Ta", 0.791, 0.7623, 0.5428], ["Zr", 0.577, 0.5093, 0.7593], ["O", 0.7258, 0.8384, 0.7739], ["O", 0.5004, 0.8518, 0.8064], ["O", 0.3819, 0.3734, 0.4555], ["O", 0.3031, 0.6723, 0.6409], ["O", 0.1151, 0.0099, 0.7042], ["O", 0.5019, 0.5671, 0.4838], ["O", 0.2226, 0.2142, 0.485], ["O", 0.4801, 0.9792, 0.4865], ["O", 0.4312, 0.8662, 0.893], ["O", 0.5253, 0.5717, 0.7044], ["Ta", 0.4119, 0.6633, 0.5239], ["O", 0.9321, 0.4533, 0.6417], ["O", 0.7522, 0.3245, 0.4803], ["Zr", 0.9685, 0.3216, 0.6873], ["O", 0.8016, 0.0385, 0.8194], ["O", 0.8116, 0.1615, 0.9009], ["O", 0.0461, 0.6616, 0.6434], ["O", 0.0413, 0.699, 0.7627], ["O", 0.5794, 0.1563, 0.7181], ["O", 0.3233, 0.7415, 0.4798], ["Zr", 0.2729, 0.9642, 0.9081], ["Ta", 0.0258, 0.4041, 0.5906], ["O", 0.5034, 0.6052, 0.8816], ["O", 0.2471, 0.6135, 0.7324], ["O", 0.1183, 0.6363, 0.4534], ["O", 0.6094, 0.3331, 0.8941], ["O", 0.0382, 0.5617, 0.5714], ["O", 0.5224, 0.5878, 0.5685], ["O", 0.118, 0.0015, 0.8847], ["O", 0.7573, 0.5491, 0.7594], ["O", 0.6864, 0.0161, 0.9597], ["O", 0.2152, 0.7872, 0.9252], ["O", 0.9605, 0.0765, 0.5527], ["O", 0.8197, 0.1102, 0.7451], ["O", 0.7924, 0.3107, 0.6975], ["O", 0.9631, 0.2103, 0.4816], ["Ta", 0.5391, 0.9666, 0.5421], ["O", 0.6029, 0.3491, 0.5717], ["Zr", 0.3323, 0.5347, 0.8429], ["O", 0.9329, 0.1428, 0.674], ["Ta", 0.0347, 0.9371, 0.5721], ["Ta", 0.4426, 0.2409, 0.8819], ["O", 0.6953, 0.4878, 0.9488], ["O", 0.0247, 0.2389, 0.749], ["Ta", 0.6599, 0.5041, 0.5769], ["O", 0.0129, 0.1752, 0.9472], ["O", 0.8935, 0.938, 0.8997], ["O", 0.6444, 0.4868, 0.8255]]}, "definitions": "The barrier for holes is the channel's valence edge less the insulator's, and that for electrons is the insulator's conduction edge less the channel's. By our own rule, the glass's valence edge passes over one filled level for every 20 anions, which in oxides usually puts it 0.2 to 0.7 eV under the highest, and with nitrogen can put it further. Its conduction edge passes over up to as many empty levels that are spread over fewer than ten atoms.", "run_times": ["r²SCAN and HSE06 on the channel's crystal in our DFT code (8 atoms): 227 s on 16 vCPUs (AMD EPYC).", "melt, quench and vibrations of the glass with PET-MAD, 6 runs (102 atoms): 1,715 to 2,335 s each on 4 vCPUs (AMD EPYC).", "r²SCAN relaxation of the glass in our DFT code, 6 runs (102 atoms): 155 to 706 s each on 16 vCPUs (AMD EPYC, Intel Xeon).", "levels of the glass in our DFT code, once with HSE06 and twice with dielectric-dependent PBE0, 6 runs (102 atoms): 249 to 494 s each on 16 vCPUs (AMD EPYC, Intel Xeon).", "melt and quench of the insulator on the channel with PET-MAD, 10 runs (223 atoms): 534 to 1,314 s each on 16 vCPUs (AMD EPYC, Intel Xeon).", "r²SCAN relaxation of the stack in our DFT code, 10 runs (223 atoms): 188 to 430 s each on 16 vCPUs (AMD EPYC, Intel Xeon)."]}